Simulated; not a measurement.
{"formula": "Na10O3Cl4", "space_group": "I4/mmm", "property": "spin–orbit splittings at the band edges", "method": {"name": "r²SCAN with spin–orbit coupling", "program": "dft", "known_error": "In our tests on 11 semiconductors with no atom heavier than tellurium, r²SCAN's split-off energies were typically 5% under the measured ones (in Carrier and Wei, arXiv:cond-mat/0403409), while its gaps are usually too narrow, and its spin splittings have had only one test against measurement (Sakano et al., arXiv:1205.3005)."}, "notes": ["The bands, and so the gap, were made self-consistent with spin–orbit coupling, with no atom moved.", "The crystal has an inversion, which with time reversal keeps every level twofold, so no band's spins are split.", "The remaining notes are on the crystal's structure and ground state.", "The gap in r²SCAN is typically 20 to 30% too narrow, by our tests."], "values": {"r²SCAN_gap_without_the_coupling_eV": 2.73, "r²SCAN_gap_with_the_coupling_eV": 2.72, "valence_top_at": "Γ", "conduction_bottom_at": "Γ", "valence_spin_splitting_meV": 0, "valence_spin_splitting_coefficient_α_eV_Å": 0, "conduction_spin_splitting_meV": 0, "conduction_spin_splitting_coefficient_α_eV_Å": 0}, "structure": {"cell": {"a": 4.445, "c": 31.977}, "sites": [["Na", "4c", 0, 0.5, 0], ["Na", "4e", 0, 0, 0.07], ["Na", "4e", 0, 0, 0.2098], ["Na", "8g", 0, 0.5, 0.1396], ["O", "2a", 0, 0, 0], ["O", "4e", 0, 0, 0.1401], ["Cl", "4e", 0, 0, 0.2948], ["Cl", "4e", 0, 0, 0.4303]], "relaxed_in": "r²SCAN", "starting_structure": "a calculated one from the Alexandria database"}, "ground_state": {"method": "r²SCAN", "program": "dft", "energy_above_hull_meV_per_atom": 11, "magnetic_order": "none"}, "notes_on_the_results": {"notes": ["Without the coupling, neither edge is a threefold level that lies clear of the other bands, so no split-off energy is given."]}, "run_times": {"this_property": ["r²SCAN+SOC single point with band energies (17 atoms, 25 k-points, with a search for the band edges over many further k-points): 8 s on 16 vCPUs (Intel Xeon)."]}}